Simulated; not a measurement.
{"formula": "CsPrS2", "space_group": "P6_3/mmc", "property": "Bader charges", "method": {"name": "r²SCAN+rVV10, with Bader's analysis of the density", "program": "our DFT code", "known_error": "In our tests on ten compounds of lanthanides with 4f in the core, our DFT code's charge on the lanthanide was 0.03 to 0.08 e higher than VASP's, and no other element's differed by more."}, "notes": ["A Bader charge is not an oxidation state: in a salt it's usually smaller, and in an alloy it also counts how the atoms share the space.", "Our own script averages the atoms' charges, and gives any maximum of the density on a bond between two like atoms of a non-metal or metalloid to those atoms.", "The remaining notes are on the crystal's structure and ground state.", "Pr is calculated as trivalent, with its 4f electrons held in the core, so their moment and levels are left out. Its PAW file is pslibrary's, regenerated with an added f projector that was set by agreement with VASP.", "The gap in r²SCAN+rVV10 is usually too narrow, but the 4f levels that are left out, above all Pr's and Tb's, can really lie inside a wide gap, and make the real one narrower still."], "structure": {"cell": {"a": 4.24, "c": 16.103}, "sites": [["Cs", "2c", "1/3", "2/3", 0.25], ["Pr", "2a", 0, 0, 0], ["S", "4f", "1/3", "2/3", 0.5953]], "relaxed_in": "r²SCAN+rVV10", "starting_structure": "a calculated one from the Materials Project"}, "values": {"mean_charges_e": {"Cs": 0.78, "Pr": 1.97, "S": -1.38}, "mean_basin_volumes_Å3": {"Cs": 36.8, "Pr": 20.2, "S": 34.1}}, "ground_state": {"method": "r²SCAN+rVV10", "program": "our DFT code", "energy_above_hull_meV_per_atom": 0, "magnetic_order_without_4f_moments": "none"}, "run_times": {"this_property": ["Our DFT code, r²SCAN+rVV10 single point with Bader charges (8 atoms, 243 k-points): 17 s on 4 vCPUs (AMD EPYC)."]}}